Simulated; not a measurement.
{"formula": "Ba", "space_group": "Im-3m", "property": "sound speeds, the Debye temperature, and rough estimates of the thermal conductivity", "method": {"name": "Christoffel's equation for sound, starting from the crystal as relaxed in optB88-vdW", "program": "VASP 6.6.1", "run_in": "optB88-vdW", "by_quantity": ["Debye temperature, longitudinal speed of sound, transverse speed of sound: optB88-vdW, from the elastic constants"], "in_general": "The elastic constants, from strained cells in the ground state's own method, give the speeds and the Debye temperature. Cahill's model gives the conductivity of a glass, and Slack's formula a rough one for the crystal, with no scattering calculated and the anharmonicity guessed from Poisson's ratio. In our test on 51 measured crystals, with r²SCAN's elastic constants, Slack's was typically off by a factor of 2.6, either way. The ground state's own program gives the stresses. Our own scripts fit the elastic constants to them, and apply the published formulas."}, "values": {"longitudinal_sound_speed_of_a_polycrystal_in_km/s": 2.15, "shear_sound_speed_of_a_polycrystal_in_km/s": 1.25, "Debye_mean_of_the_sound_speeds_in_km/s": 1.32, "highest_sound_speed_in_any_direction_in_km/s": 2.51, "lowest_sound_speed_in_any_direction_in_km/s": 0.79, "acoustic_impedance_of_a_polycrystal_in_MRayl": 8.3, "Debye_temperature_from_the_elastic_constants_in_K": 101, "least_lattice_thermal_conductivity_at_300_K_by_Cahill's_model_in_W/(m_K)": 0.17, "lattice_thermal_conductivity_at_300_K_by_Slack's_formula_in_W/(m_K)": null}, "structure": {"cell": {"a": 4.903}, "sites": [["Ba", "2a", 0, 0, 0]], "relaxed_in": "optB88-vdW", "starting_structure": "a measured one from the Crystallography Open Database"}, "notes_on_the_results": {"notes": ["Sound, from the elastic constants by VASP's optB88-vdW: in a polycrystal 2.15 km/s lengthwise and 1.25 in shear, from a bulk modulus of 9.9 GPa, a shear modulus of 6.0 GPa and a density of 3.87 g/cm³. Its acoustic impedance is 8.3 MRayl.", "The three waves' speeds in km/s are 1.84, 1.68 and 1.68 along a. Over all directions they range from 0.79 to 2.51.", "Debye temperature: 101 K, from a mean speed of 1.32 km/s, which is over the single crystal's directions and weights the slowest waves most.", "Cahill's model gives 0.17 W/(m K) at 300 K for the conductivity that its lattice would have as a glass, which is roughly the least that it could have.", "In optB88-vdW it is a metal, whose electrons carry and scatter heat, so Slack's estimate is left out."]}, "run_times": {"this_calculation": ["The learned potential PET-OMat, finite-difference Hessian to precondition DFT's relaxation, 2 runs (1 atom): 1 s each on 4 vCPUs (AMD EPYC).", "VASP, optB88-vdW relaxation in a fixed cell for the elastic constants, 2 runs (1 atom, 19×19×19 k-mesh, 1 step): 81 to 95 s each on 16 vCPUs (AMD EPYC).", "Together these used 47 vCPU-minutes."]}}